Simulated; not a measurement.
{"formula": "SrAgAl2Si", "space_group": "Imm2", "property": "Bader charges", "method": {"name": "r²SCAN, with Bader's analysis of the density", "program": "our DFT code", "known_error": "In our tests on over 100 crystals, our DFT code's and VASP's mean charges of an element differed by 0.01 e in the median, and by about 0.3 e at most, in perchlorates, where our DFT code's match a calculation with all the electrons."}, "notes": ["Sites are numbered by element in the order of the structure's list, and are given only where an element's atoms differ by 0.05 e or more.", "A Bader charge is not an oxidation state: in a salt it's usually smaller, and in an alloy it also counts how the atoms share the space.", "Our own script averages the atoms' charges, and gives any maximum of the density on a bond between two like atoms of a non-metal or metalloid to those atoms.", "Electrons between the atoms, as in an electride, count as an atom's unless the density has a maximum there."], "caution": "The crystal's structure or ground state is in some doubt; see the notes after the results.", "structure": {"cell": {"a": 4.237, "b": 4.431, "c": 11.081}, "sites": [["Sr", "2a", 0, 0, 0], ["Ag", "2b", 0, 0.5, 0.2559], ["Al", "2a", 0, 0, 0.6173], ["Al", "2b", 0, 0.5, 0.756], ["Si", "2a", 0, 0, 0.3908]], "relaxed_in": "r²SCAN", "starting_structure": "a calculated one from the Alexandria database"}, "values": {"mean_charges_e": {"Sr": 1.34, "Ag": -0.95, "Al": 0.71, "Si": -1.82}, "charges_of_unlike_sites_e": {"Al1": 0.63, "Al2": 0.8}, "mean_basin_volumes_Å3": {"Sr": 18.8, "Ag": 24.8, "Al": 15.4, "Si": 29.7}}, "ground_state": {"method": "r²SCAN", "program": "our DFT code", "energy_above_hull_meV_per_atom": 37, "magnetic_order": "none"}, "notes_on_the_results": {"notes": ["The remaining notes are on the crystal's structure and ground state.", "The crystal lies 37 meV per atom above another structure of this formula, one from our own calculations in space group I4mm."]}, "run_times": {"this_property": ["Our DFT code, r²SCAN single point with Bader charges (5 atoms, 864 k-points): 24 s on 4 vCPUs (AMD EPYC)."]}}